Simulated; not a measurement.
{"material": "amorphous SiO₂/largely crystalline HfO₂ with an oxide layer of 50% Ge and 50% Zr", "family": "dipole layers between amorphous silica and largely crystalline hafnia", "design": {"dopant": "Ge", "codopant": "Zr", "share": 50}, "added_cations_1e14_per_cm2": {"Ge": 3.63, "Zr": 3.63}, "method": "Learned potentials made this structure. NEP89 quenched the two films, and PET-MAD relaxed them, and then, with every mass set to 25 u, melted the middle of the stack at 5000 K, held it at 3200 K for 4.5 ps, cooled it to 1400 K in 9 ps and then to 100 K, and relaxed it. r²SCAN at 500 eV (PAW, Γ point, dipole correction) then relaxed it for up to 12 steps, towards 0.12 eV/Å. Atoms tagged 0 stayed where the potentials put them, and those tagged 2 moved as one body. The undoped stacks' and crystalline oxides' values were calculated beforehand in the DFT code, with the same PAW files. A threshold shift is the vacuum step of a blank, which is the same stack with a layer of HfO₂, less this stack's.", "check_against_measurements": "This method missed its check: for six elements, differences between mean shifts were 0.32 V off, where 0.25 was allowed and predicting no change gives 0.44. That supports a large change's direction, and not its size. The other quantities are unchecked. No measured shift was compared for Ge. No measured shift was compared for Zr.", "limits": "There is no silicon channel, gate metal or fixed charge, and the layer was put at the interface by hand. The potentials have no explicit long-range electrostatics. PET-MAD's energies favour large dipoles more than r²SCAN's do, so it probably exaggerates differences between layers. The slab's free faces can set its gap. The melt's height is fixed by an assumed volume for each oxide, which the added thickness mostly repeats.", "note": "This is one small glass. Its step scatters from glass to glass by 0.6 to 1.2 V, depending on the layer, so only the mean of many is a prediction. A state's shares are as the DFT code divides it among the atoms, and another division would give other shares.", "zero_of_the_shifts": "The blank only adds HfO₂ to HfO₂, which should shift nothing, yet its vacuum step lies 0.26 ± 0.05 V from that of the stack with no layer, for an unknown cause. So the zero of these shifts is unsure by about that much, and those from the blank were mostly more negative than the measured ones. This layer's mean shift is negative from the blank and positive from the stack with no layer, so the calculation doesn't show which way it moves a threshold.", "threshold_shift_of_all_cells_V": {"mean": -0.046, "standard_error": 0.062, "cells": 127, "mean_from_the_stack_with_no_layer": 0.218}, "r2SCAN": {"vacuum_step_hafnia_less_silica_eV": -2.238, "slab_gap_eV": 4.146, "highest_filled_state_shares": {"O": 0.95, "Si": 0.0, "Hf": 0.04, "Zr": 0.0, "Ge": 0.0}, "lowest_empty_state_shares": {"O": 0.39, "Si": 0.0, "Hf": 0.61, "Zr": 0.0, "Ge": 0.0}, "threshold_shift_V": 0.886, "largest_force_left_eV_per_angstrom": 0.115, "dopants": {"Ge": {"effective_coordination_number": 4.14, "oxygen_bond_angstrom": 1.758, "share_of_its_oxygens_on_Si": 0.4, "share_of_its_oxygens_on_Hf": 0.27}, "Zr": {"effective_coordination_number": 4.37, "oxygen_bond_angstrom": 1.998, "share_of_its_oxygens_on_Si": 0.24, "share_of_its_oxygens_on_Hf": 0.47}}, "Si_O_Si_bridges": 42, "oxygens_on_one_Si": 12, "O_O_bonds": 0}, "structure_from_the_learned_potentials": {"cell_angstrom": [10.5, 10.5, 29.0], "elements": "O O O O Si O O Si O Si O Si O O O O O Si Si O O Si Si Si O Si O O O Si O O O Si Si O O O Si O Si O O Si O Si O O Si O O O O O Si O O O O O O Si O Si Si O O O Si O O Si O O Hf O O O O O Hf O Hf Hf O O O Hf Hf O Hf Hf O O Hf Hf O O O O O O O O O Hf O O Hf Hf O O O O O O O Hf O O O Hf Hf Hf O Hf Hf O O O Hf O O O Hf O O O Hf O Hf O Hf O Zr Ge O Zr O Ge O Zr O O O Ge O O O O Zr O O O O O Ge O", "tags": "111010101100111010101010011111110101000001110000000000011001110011110001112212122212112122222111111122121221212212112121112111222212211221112122111111111111111111111111", "positions_angstrom": [[3.923, 4.857, 11.502], [7.766, 8.27, 9.686], [1.962, 7.489, 14.089], [5.884, 2.443, 5.479], [3.499, 7.797, 14.638], [0.564, 1.267, 5.394], [7.803, 3.724, 11.691], [8.22, 1.629, 8.28], [9.057, 6.091, 9.236], [4.626, 5.19, 10.093], [4.979, 0.571, 7.245], [3.121, 4.092, 7.662], [7.546, 8.567, 12.311], [0.834, 9.491, 9.707], [7.259, 7.081, 15.048], [8.508, 2.124, 5.24], [9.19, 10.234, 10.872], [9.2, 8.319, 5.857], [1.647, 8.316, 8.985], [8.0, 7.351, 5.251], [5.364, 0.433, 9.93], [5.835, 0.018, 8.498], [8.557, 8.721, 11.035], [1.862, 1.843, 8.757], [3.276, 1.653, 5.611], [4.529, 7.877, 8.951], [7.859, 2.167, 9.782], [3.444, 4.895, 9.014], [5.488, 2.458, 11.264], [3.971, 0.333, 13.669], [0.063, 5.174, 11.238], [1.125, 6.882, 9.538], [7.012, 6.582, 7.528], [10.27, 6.431, 10.286], [3.934, 6.487, 6.149], [3.173, 8.594, 9.456], [9.583, 1.3, 7.476], [5.411, 6.386, 5.455], [4.66, 1.943, 6.429], [0.157, 7.94, 5.207], [6.974, 6.236, 5.926], [6.044, 6.219, 17.828], [3.164, 1.859, 9.799], [6.796, 3.168, 10.574], [1.915, 0.639, 7.665], [9.534, 1.0, 5.873], [1.792, 3.168, 7.794], [2.84, 7.321, 5.29], [8.152, 7.243, 8.488], [7.395, 0.229, 8.091], [2.162, 9.77, 5.404], [4.149, 7.168, 7.591], [7.429, 4.682, 5.608], [3.195, 5.057, 6.374], [1.643, 8.293, 5.787], [3.927, 0.506, 12.052], [5.023, 6.77, 10.015], [9.048, 9.944, 5.606], [7.467, 2.858, 7.521], [9.778, 7.671, 11.212], [6.036, 4.39, 9.796], [6.882, 0.773, 14.905], [4.41, 3.12, 7.518], [1.981, 0.748, 6.02], [4.389, 1.368, 10.777], [0.612, 1.534, 9.817], [5.638, 8.925, 8.5], [2.718, 1.239, 14.174], [7.337, 3.072, 5.913], [9.196, 7.953, 7.46], [1.437, 8.235, 7.384], [0.286, 0.146, 10.687], [9.646, 10.175, 17.848], [6.96, 3.956, 16.042], [2.2, 0.613, 23.365], [0.448, 7.012, 23.789], [3.651, 7.493, 16.22], [2.204, 9.86, 21.78], [0.629, 8.202, 16.414], [5.701, 9.867, 21.777], [9.199, 0.614, 23.363], [5.7, 7.34, 21.978], [9.174, 0.31, 19.622], [5.7, 0.617, 23.361], [5.402, 9.064, 18.048], [7.105, 0.813, 19.248], [5.7, 2.09, 21.971], [7.302, 2.496, 17.882], [7.451, 8.454, 22.261], [7.451, 4.571, 23.734], [5.7, 5.866, 23.366], [0.452, 3.199, 22.263], [3.952, 4.57, 23.737], [0.723, 3.41, 20.152], [8.99, 7.39, 19.586], [0.711, 0.254, 16.794], [3.968, 8.574, 20.128], [4.217, 5.918, 19.613], [0.192, 5.153, 16.038], [9.624, 7.822, 13.922], [0.45, 4.569, 23.734], [9.201, 7.335, 21.968], [2.178, 9.886, 17.744], [7.453, 7.014, 23.788], [7.668, 8.806, 20.086], [7.451, 3.204, 22.26], [2.2, 7.332, 21.974], [0.635, 10.106, 14.755], [3.949, 8.452, 22.264], [9.292, 4.116, 19.654], [7.451, 9.821, 23.736], [0.449, 9.819, 23.731], [6.914, 1.198, 16.449], [2.2, 2.082, 21.973], [5.752, 4.023, 13.64], [0.787, 0.566, 19.891], [3.948, 7.012, 23.793], [5.993, 4.886, 19.601], [9.202, 2.085, 21.973], [7.436, 3.398, 20.224], [3.489, 3.446, 20.091], [2.324, 5.206, 19.732], [3.95, 3.203, 22.262], [4.33, 7.436, 18.09], [8.449, 4.353, 17.871], [2.086, 9.303, 19.594], [2.2, 5.863, 23.366], [5.7, 4.618, 21.779], [3.95, 1.762, 23.789], [3.952, 9.821, 23.738], [2.204, 1.973, 19.479], [7.449, 1.764, 23.786], [9.198, 9.863, 21.778], [9.23, 2.168, 18.853], [5.49, 10.163, 19.635], [9.201, 4.612, 21.776], [0.45, 1.76, 23.792], [2.014, 4.752, 17.815], [0.629, 6.468, 17.43], [0.236, 8.485, 20.131], [9.2, 5.865, 23.36], [3.697, 0.616, 19.657], [0.451, 8.449, 22.26], [2.203, 4.611, 21.781], [7.592, 5.85, 16.613], [7.931, 8.302, 14.012], [7.792, 5.891, 19.957], [1.442, 3.606, 16.096], [5.666, 3.416, 18.374], [7.256, 3.605, 14.356], [0.465, 1.891, 15.382], [4.056, 4.877, 13.45], [2.732, 4.133, 14.746], [8.682, 4.597, 14.072], [0.348, 2.566, 12.884], [0.569, 8.329, 14.682], [9.063, 7.011, 17.617], [7.642, 9.858, 14.733], [5.37, 0.82, 14.303], [2.224, 7.257, 18.685], [9.599, 3.967, 12.428], [7.708, 1.932, 14.068], [4.414, 6.749, 13.839], [1.669, 2.034, 17.565], [0.088, 5.833, 19.406], [0.937, 0.14, 12.175], [0.994, 1.141, 13.703], [3.809, 9.31, 14.172]]}, "structure_after_r2SCAN": {"cell_angstrom": [10.5, 10.5, 29.0], "elements": "O O O O Si O O Si O Si O Si O O O O O Si Si O O Si Si Si O Si O O O Si O O O Si Si O O O Si O Si O O Si O Si O O Si O O O O O Si O O O O O O Si O Si Si O O O Si O O Si O O Hf O O O O O Hf O Hf Hf O O O Hf Hf O Hf Hf O O Hf Hf O O O O O O O O O Hf O O Hf Hf O O O O O O O Hf O O O Hf Hf Hf O Hf Hf O O O Hf O O O Hf O O O Hf O Hf O Hf O Zr Ge O Zr O Ge O Zr O O O Ge O O O O Zr O O O O O Ge O", "tags": "111010101100111010101010011111110101000001110000000000011001110011110001112212122212112122222111111122121221212212112121112111222212211221112122111111111111111111111111", "positions_angstrom": [[3.912, 4.924, 11.492], [7.766, 8.301, 9.671], [1.883, 7.972, 14.075], [5.884, 2.443, 5.479], [3.426, 8.155, 14.647], [0.564, 1.267, 5.394], [7.747, 3.915, 11.597], [8.22, 1.629, 8.28], [9.058, 6.119, 9.266], [4.6, 5.224, 10.065], [4.979, 0.571, 7.245], [3.121, 4.092, 7.662], [7.489, 8.818, 12.276], [0.853, 9.555, 9.723], [7.163, 7.538, 15.033], [8.508, 2.124, 5.24], [9.202, 10.316, 10.838], [9.2, 8.319, 5.857], [1.646, 8.378, 8.982], [8.0, 7.351, 5.251], [5.384, 0.464, 9.93], [5.835, 0.018, 8.498], [8.531, 8.826, 11.008], [1.862, 1.843, 8.757], [3.276, 1.653, 5.611], [4.519, 7.898, 8.94], [7.856, 2.204, 9.778], [3.408, 4.911, 9.011], [5.495, 2.53, 11.23], [3.988, 0.64, 13.679], [0.098, 5.294, 11.272], [1.109, 6.967, 9.566], [7.012, 6.582, 7.528], [10.256, 6.526, 10.31], [3.934, 6.487, 6.149], [3.177, 8.642, 9.436], [9.583, 1.3, 7.476], [5.411, 6.386, 5.455], [4.66, 1.943, 6.429], [0.157, 7.94, 5.207], [6.974, 6.236, 5.926], [5.877, 6.792, 17.838], [3.168, 1.868, 9.784], [6.783, 3.242, 10.51], [1.915, 0.639, 7.665], [9.534, 1.0, 5.873], [1.792, 3.168, 7.794], [2.84, 7.321, 5.29], [8.152, 7.243, 8.488], [7.395, 0.229, 8.091], [2.162, 9.77, 5.404], [4.149, 7.168, 7.591], [7.429, 4.682, 5.608], [3.195, 5.057, 6.374], [1.643, 8.293, 5.787], [3.958, 0.616, 12.064], [5.005, 6.801, 10.014], [9.048, 9.944, 5.606], [7.467, 2.858, 7.521], [9.714, 7.743, 11.243], [5.986, 4.42, 9.702], [6.849, 1.226, 14.914], [4.41, 3.12, 7.518], [1.981, 0.748, 6.02], [4.411, 1.424, 10.753], [0.604, 1.589, 9.798], [5.638, 8.932, 8.499], [2.714, 1.56, 14.089], [7.337, 3.072, 5.913], [9.196, 7.953, 7.46], [1.437, 8.235, 7.384], [0.299, 0.219, 10.691], [9.554, 10.771, 17.838], [6.933, 4.484, 16.035], [2.05, 1.289, 23.378], [0.297, 7.688, 23.802], [3.529, 7.855, 16.235], [2.053, 10.536, 21.794], [0.55, 8.689, 16.41], [5.55, 10.543, 21.79], [9.049, 1.29, 23.376], [5.55, 8.016, 21.991], [9.057, 0.885, 19.615], [5.55, 1.293, 23.374], [5.252, 9.645, 18.054], [6.966, 1.408, 19.247], [5.55, 2.766, 21.984], [7.187, 3.064, 17.868], [7.301, 9.13, 22.274], [7.3, 5.248, 23.747], [5.549, 6.542, 23.379], [0.301, 3.875, 22.276], [3.801, 5.247, 23.75], [0.583, 4.042, 20.175], [8.84, 7.992, 19.59], [0.63, 0.81, 16.78], [3.817, 9.213, 20.146], [4.072, 6.547, 19.639], [0.114, 5.675, 16.033], [9.553, 8.271, 13.934], [0.3, 5.245, 23.747], [9.05, 8.011, 21.981], [2.081, 10.42, 17.734], [7.303, 7.69, 23.801], [7.538, 9.438, 20.095], [7.301, 3.88, 22.273], [2.05, 8.008, 21.988], [0.52, 10.569, 14.771], [3.799, 9.128, 22.278], [9.142, 4.715, 19.676], [7.3, 10.498, 23.749], [0.298, 10.495, 23.744], [6.854, 1.702, 16.452], [2.05, 2.758, 21.986], [5.75, 4.414, 13.621], [0.672, 1.192, 19.888], [3.798, 7.688, 23.806], [5.822, 5.476, 19.597], [9.051, 2.762, 21.986], [7.283, 4.018, 20.236], [3.376, 4.09, 20.129], [2.168, 5.855, 19.75], [3.799, 3.879, 22.276], [4.173, 8.019, 18.104], [8.345, 4.943, 17.888], [1.937, 9.928, 19.599], [2.049, 6.539, 23.379], [5.549, 5.294, 21.792], [3.799, 2.438, 23.802], [3.801, 10.497, 23.751], [2.077, 2.619, 19.5], [7.299, 2.44, 23.799], [9.047, 10.539, 21.791], [9.086, 2.76, 18.888], [5.342, 10.772, 19.62], [9.051, 5.288, 21.79], [0.3, 2.437, 23.805], [1.872, 5.29, 17.874], [0.475, 6.989, 17.434], [0.062, 9.148, 20.14], [9.05, 6.541, 23.373], [3.549, 1.24, 19.642], [0.301, 9.125, 22.273], [2.052, 5.287, 21.795], [7.44, 6.411, 16.658], [7.86, 8.737, 13.985], [7.62, 6.512, 19.949], [1.356, 4.113, 16.102], [5.555, 4.007, 18.344], [7.249, 4.061, 14.37], [0.512, 2.385, 15.321], [4.015, 5.183, 13.422], [2.678, 4.53, 14.754], [8.686, 4.971, 13.972], [0.302, 2.738, 12.742], [0.492, 8.793, 14.677], [8.921, 7.584, 17.62], [7.599, 10.305, 14.7], [5.347, 1.251, 14.293], [2.062, 7.835, 18.719], [9.516, 4.132, 12.378], [7.707, 2.38, 14.11], [4.276, 7.08, 13.809], [1.535, 2.579, 17.586], [-0.076, 6.452, 19.443], [0.94, 0.283, 12.183], [1.006, 1.432, 13.628], [3.869, 9.661, 14.3]]}, "run_times": ["melt and quench of 2 cells with the learned potential PET-MAD, 64 runs (168 atoms): 2,109 to 6,136 s each on 4 vCPUs (AMD EPYC, Intel Xeon).", "r²SCAN relaxation, 128 runs (168 atoms): 109 to 1,569 s each on 16 vCPUs (AMD EPYC, Intel Xeon).", "HSE06 single point, 4 runs (168 atoms): 424 to 1,477 s each on 16 vCPUs (AMD EPYC, Intel Xeon)."]}